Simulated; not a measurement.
{"series": "Loss of Et from SiEtₙ as a radical, in the gas", "what_changes": "the number of ligands, n", "about": "These values are gathered from the members' own records, and the series may have further members that aren't given here. A pair of members is compared in the methods that have both. The methods disagree on it if two put it in opposite orders, each by more than any stated margin, and it's otherwise too close to tell if one is within that margin. Signs are counted likewise. A percentage is null where the mean size is within the margin. Agreement between methods doesn't show that they're right.", "quantities": [{"quantity": "the reaction's enthalpy at 298 K, in kJ/mol", "methods_and_checks": ["Single points, in Gaussian bases, on PBE0-D3(BJ) structures, with shared vibrational and spin–orbit terms. CCSD(T) is in a triple-zeta basis, with MP2's correction to quadruple zeta. A member may never have been made. The check that follows covers only the members that are marked as within it. On 36 measured main-group bond enthalpies (nearly all to H, halogens or alkyls, and none of them to Ga or In), ωB97M-V is off by a mean of 10 kJ/mol (3.1%), and passes the marks that were set beforehand."], "members": [{"member": "SiEt4", "note": "It's within the check.", "ωB97M-V": 376.9, "PBE0-D3(BJ)": 350.9, "r²SCAN-D4": 333.7, "ωB97M(2)": 374.9, "CCSD(T)": 368.1}, {"member": "SiEt3", "note": "It's within the check.", "ωB97M-V": 237.8, "PBE0-D3(BJ)": 259.3, "r²SCAN-D4": 255.3, "ωB97M(2)": 246.9, "CCSD(T)": 245.3}, {"member": "SiEt2", "note": "It's within the check.", "ωB97M-V": 299.4, "PBE0-D3(BJ)": 281.9, "r²SCAN-D4": 267.1, "ωB97M(2)": 299.4, "CCSD(T)": 291.4}, {"member": "SiEt", "note": "It's within the check.", "ωB97M-V": 279.1, "PBE0-D3(BJ)": 272.9, "r²SCAN-D4": 258.6, "ωB97M(2)": 274.7, "CCSD(T)": 268.5}], "agreement": {"margin": 4.0, "all methods": {"on_each_member's_sign": {"agree": 4, "disagree": 0}, "on_each_pair's_order": {"agree": 5, "disagree": 0, "too_close_to_tell": 1}}, "PBE0-D3(BJ) against ωB97M-V": {"on_each_member's_sign": {"agree": 4, "disagree": 0}, "on_each_pair's_order": {"agree": 6, "disagree": 0}, "mean_difference": -7.05, "mean_absolute_difference_as_percent_of_the_mean_size": 6.0, "mean_absolute_difference_in_changes_between_members_as_percent_of_their_mean_size": 35.1}, "r²SCAN-D4 against ωB97M-V": {"on_each_member's_sign": {"agree": 4, "disagree": 0}, "on_each_pair's_order": {"agree": 5, "disagree": 0, "too_close_to_tell": 1}, "mean_difference": -19.6, "mean_absolute_difference_as_percent_of_the_mean_size": 9.5, "mean_absolute_difference_in_changes_between_members_as_percent_of_their_mean_size": 44.3}, "ωB97M(2) against ωB97M-V": {"on_each_member's_sign": {"agree": 4, "disagree": 0}, "on_each_pair's_order": {"agree": 6, "disagree": 0}, "mean_difference": 0.675, "mean_absolute_difference_as_percent_of_the_mean_size": 1.3, "mean_absolute_difference_in_changes_between_members_as_percent_of_their_mean_size": 9.7}, "CCSD(T) against ωB97M-V": {"on_each_member's_sign": {"agree": 4, "disagree": 0}, "on_each_pair's_order": {"agree": 6, "disagree": 0}, "mean_difference": -4.97, "mean_absolute_difference_as_percent_of_the_mean_size": 2.9, "mean_absolute_difference_in_changes_between_members_as_percent_of_their_mean_size": 12.6}}}, {"quantity": "the length of the bond that breaks, in Å", "methods_and_checks": ["Relaxed in PBE0-D3(BJ), in the DFT code. On 33 measured gas-phase bond lengths, PBE0-D3(BJ) is off by a mean of 0.009 Å (0.5%), and passes the marks that were set beforehand."], "members": [{"member": "SiEt4", "PBE0-D3(BJ)": 1.884}, {"member": "SiEt3", "PBE0-D3(BJ)": 1.89}, {"member": "SiEt2", "PBE0-D3(BJ)": 1.899}, {"member": "SiEt", "PBE0-D3(BJ)": 1.89}]}]}